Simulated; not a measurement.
{"formula": "RhIr2Pt", "space_group": "P4mm", "property": "relaxed structure and formation energy", "method": {"name": "r²SCAN", "program": "dft", "known_error": "On alloys and other crystals with few anions or none in our tests, it missed measured formation enthalpies by 0.05 eV per atom and volumes by 1.5% on average. Its competing phases and elements may have used any of our builds. Put on one zero, their energies agreed within 0.13 meV per atom in nine of ten, but about one magnetic run in fifty ended in another state."}, "notes": ["A learned potential took the relaxation's first steps, and DFT finished it. No distortion of lower symmetry was looked for, except any that an order of spins or orbitals brings, so the crystal may be unstable against one.", "The values with spin–orbit coupling rest on a further run, with no atom moved. All the others leave it out.", "The hull is built from a list of measured and predicted phases of these elements, in the same method. Most of those were relaxed by a learned potential and then loosely by DFT, which in a few left the potential's cell as it was.", "In our tests the cohesive energies of 22 transition metals missed by 0.4 eV per atom on average, and a compound carries its elements' errors in proportion.", "The states at the Fermi level are averaged over about 0.1 eV.", "A label such as Ir1 counts that element's sites, in the structure's order.", "The formation energy is relative to fcc Rh, fcc Ir and fcc Pt.", "Our list of phases has no other structure of this formula, so none was compared."], "structure": {"cell": {"a": 2.722, "c": 7.75}, "sites": [["Rh", "1a", 0, 0, 0], ["Ir", "1a", 0, 0, 0.4818], ["Ir", "1b", 0.5, 0.5, 0.2423], ["Pt", "1b", 0.5, 0.5, 0.7406]], "relaxed_in": "r²SCAN", "before_relaxation": {"source": "a calculated one from the Alexandria database", "space_group": "P4mm", "cell": {"a": 2.747, "c": 7.814}, "sites": [["Rh", "1a", 0, 0, 0], ["Ir", "1a", 0, 0, 0.4815], ["Ir", "1b", 0.5, 0.5, 0.2432], ["Pt", "1b", 0.5, 0.5, 0.74]]}}, "values": {"formation_energy_eV_per_atom": -0.01, "energy_above_hull_meV_per_atom": 16, "cohesive_energy_eV_per_atom": 6.35, "band_gap_eV": 0.0, "states_at_fermi_level_per_eV_per_atom": 0.98, "unenhanced_sommerfeld_coefficient_mJ_per_K2_per_mol_of_atoms": 2.32, "density_g_per_cm3": 19.73, "volume_Å3_per_atom": 14.36, "magnetic_order": "none", "formation_energy_with_spin_orbit_eV_per_atom": -0.012, "band_gap_with_spin_orbit_eV": 0.0, "states_at_fermi_level_with_spin_orbit_per_eV_per_atom": 1.02, "dimensions_of_bonding": 3, "is_polar": true, "nearest_neighbours_Å": {"Ir–Ir": 2.67, "Rh–Ir": 2.69, "Pt–Pt": 2.72}, "neighbours": {"Rh": "4 Ir at 2.69 Å, 4 Rh at 2.72 Å and 4 Pt at 2.78 Å [cuboctahedron]", "Ir1": "8 Ir (4 at 2.67 and 4 at 2.72 Å) and 4 Pt at 2.78 Å [cuboctahedron]", "Ir2": "8 Ir (4 at 2.67 and 4 at 2.72 Å) and 4 Rh at 2.69 Å [cuboctahedron]", "Pt": "4 Pt at 2.72 Å, 4 Ir at 2.78 Å and 4 Rh at 2.78 Å [cuboctahedron]"}, "lowest_mixture_of_other_formulas": [{"formula": "RhIr8", "space_group": "I4/mmm", "share_of_atoms": 0.476, "formation_energy_eV_per_atom": -0.012, "structure_is_from": "Alexandria"}, {"formula": "Rh2IrPt", "space_group": "P4/mmm", "share_of_atoms": 0.308, "formation_energy_eV_per_atom": -0.05, "structure_is_from": "our own calculations"}, {"formula": "RhPt4", "space_group": "I4/m", "share_of_atoms": 0.216, "formation_energy_eV_per_atom": -0.02, "structure_is_from": "Alexandria"}], "energy_above_that_mixture_meV_per_atom": 16}, "notes_on_the_results": {"notes": ["No lower state came from starting with parallel or opposed spins."]}, "run_times": {"relaxation_and_ground_state": ["The learned potential PET-MAD, first guess at the structure, which DFT may not use (4 atoms): 13 s on 4 vCPUs (AMD EPYC).", "r²SCAN single point, 18 runs: from 7 s (4 atoms, 144 k-points, spin-polarised) to 29 s (8 atoms, 400 k-points, spin-polarised, light settings) on 4 vCPUs (AMD EPYC), summing to 3.8 min.", "r²SCAN relaxation (4 atoms, 726 k-points, 6 steps): 12 s on 4 vCPUs (AMD EPYC).", "r²SCAN relaxation (4 atoms, 3,468 k-points, 4 steps): 10 s on 16 vCPUs (AMD EPYC).", "r²SCAN single point with band energies (4 atoms, 768 k-points, bands at 333 k-points): 19 s on 4 vCPUs (AMD EPYC).", "r²SCAN single point with density of states (4 atoms, 2,250 k-points): 19 s on 4 vCPUs (AMD EPYC).", "r²SCAN+SOC single point with density of states (4 atoms, 2,250 k-points): 21 s on 16 vCPUs (AMD EPYC).", "Together these used 28 vCPU-minutes."]}}